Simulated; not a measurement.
{"formula": "MgS", "space_group": "Fm-3m", "property": "point defect", "of": {"defect": "Zn on Mg's site"}, "method": {"name": "HSE06 supercell at one k-point, with the atoms held where r²SCAN left them after a search in PBEsol, and corrected for its size", "program": "VASP 6.6.1, with our DFT code for the band gap and the permittivities, and pydefect 0.10.1 for the correction", "known_error": "This sort of defect wasn't checked systematically, but donors' levels deeper than 0.1 eV were 0.3 eV from measured ones on average, and anion vacancies' 0.5 eV; it binds localised holes less deeply than our study in r²SCAN, by up to 2 eV in the widest gaps."}, "notes": ["An electron that might trap itself beside it wasn't sought. Only the nearest neighbours are listed, so longer bonds may be left out.", "The remaining notes are on the crystal's structure and ground state.", "The gap in r²SCAN is typically 20 to 30% too narrow, by our tests."], "caution": "Some of these results are doubtful; see the notes after them.", "values": {"host_band_gap_eV": 3.81, "stable_charges": [0], "transition_levels": []}, "structure": {"cell": {"a": 5.204}, "sites": [["Mg", "4a", 0, 0, 0], ["S", "4b", 0.5, 0.5, 0.5]], "relaxed_in": "r²SCAN", "starting_structure": "a measured one from the Crystallography Open Database"}, "ground_state": {"method": "r²SCAN", "program": "our DFT code", "energy_above_hull_meV_per_atom": 0, "magnetic_order": "none"}, "notes_on_the_results": {"notes": ["Charges from +2 to −2 were calculated, in a supercell of 54 atoms whose images lie 11.0 Å apart. There, at one mean-value k-point, away from Γ, VASP relaxed 13 defect structures with PBEsol, and then, with r²SCAN, the best at each charge that the defect held. A relaxation stops, often at its first step in the second functional, once it is predicted to gain under 4 meV more in the first or 8 meV in the second, and that gain is counted. One that runs out of steps may have up to 50 meV left. The size correction (after Kumagai and Oba) uses a static permittivity of 14.5.", "VASP then ran HSE06 on four of the defect's structures and on the perfect cell, with the atoms held. Those are the states that were stable in r²SCAN or might become so, and the hybrid hasn't tested any other charge. The valence-band top is the perfect cell's highest level, moved by r²SCAN's step from its k-point to the true top, and the gap of 3.8 eV is HSE06's by our DFT code.", "The defect is neutral at every Fermi level, with no level found in the gap. No positive state was found to be stable in the gap (though the crossing (+2/0) lies only 0.03 eV inside the valence band). No negative state was found to be stable in the gap (though the crossing (0/−1) lies only 0.02 eV inside the conduction band).", "Counting from the valence-band top, the study from r²SCAN's energies, in the same gap, has (+1/0) at 0.16 eV. That study's energy at a charge of +1 isn't plain r²SCAN's, whose self-interaction tends to spread a carrier. The trapped hole's energy is taken from its orbital, as calculated in the same structure without that carrier.", "At a charge of 0, it has 6 S at 2.55 to 2.58 Å, where Mg had 6 S at 2.60 Å.", "HSE06 often makes so wide a gap too narrow, by a few tenths of an eV or, in the widest, by over 2 eV, so levels may lie further from one edge or both than is given, and one just inside the true gap may be missed.", "The remaining notes are on the crystal's structure and ground state.", "Learned potentials relaxed some other structures of this formula and put them higher, and DFT didn't calculate them, so one may still be lower."]}, "run_times": {"this_property": ["Our DFT code, r²SCAN single point (2 atoms, 6×6×6 k-mesh): 3 s on 4 vCPUs (Intel Xeon).", "Our DFT code, HSE06 single point with band energies (2 atoms, 5×5×5 k-mesh, bands at 3 k-points): 2 s on 16 vCPUs (AMD EPYC 9R45).", "Our DFT code, r²SCAN single point with band energies (2 atoms, 8×8×8 k-mesh, bands at 4 k-points): 6 s on 4 vCPUs (Intel Xeon).", "Our DFT code, r²SCAN DFPT Γ-point phonons, permittivity and Born charges with their ground state (2 atoms, 6×6×6 k-mesh, 6×6×6 k-mesh for the density and further k-points of its own for the field's response): 13 s on 4 vCPUs (Intel Xeon).", "pydefect, finite-size charge corrections, 22 runs: 1 to 3 s each on 4 vCPUs (AMD EPYC), summing to 49 s.", "Its runs, timed or not, include those on the perfect crystal, and the semilocal search for the defect's structures."]}}